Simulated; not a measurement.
{"formula": "Bi2Te2S", "space_group": "R-3m", "property": "vacancy", "of": {"defect": "Te vacancy", "charge": 0}, "method": {"name": "r²SCAN+rVV10 supercell, relaxed in a fixed cell", "program": "dft", "known_error": "In 25 pure metals the vacancy's energy was 0.3 eV from the measured one on average and up to 1.1 eV off, and five vacancies other than O's in compounds with a gap were 0.2 to 1.1 eV too low; no alloy or metallic compound was checked, and of magnetic compounds only two oxides, whose O vacancies were 0.3 and 0.9 eV too high."}, "notes": ["It is in a supercell of 60 atoms that repeats every 12.8 Å.", "In the compound the chemical potential of Te is at most its element's, and wherever it is lower, the vacancy costs less by as much.", "Only the neutral defect was calculated, though in a crystal with a gap a charged one may cost less.", "The values leave out spin–orbit coupling.", "The remaining notes are on the crystal's structure and ground state.", "The ground state's two gaps alone don't show whether spin–orbit coupling has inverted the bands.", "Without spin–orbit coupling, the gap in r²SCAN+rVV10 of a compound of Pb, Bi or Po can be far wider than the real one, as it is in PbTe and Bi₂Te₃.", "With spin–orbit coupling a gap in r²SCAN+rVV10 is usually too narrow, unless the bands are inverted, so it needn't be nearer the real one than the gap without."], "caution": "The crystal's structure or ground state is in some doubt; see the notes after the results.", "structure": {"cell": {"a": 4.256, "c": 30.54}, "sites": [["Bi", "6c", 0, 0, 0.3901], ["Te", "6c", 0, 0, 0.2185], ["S", "3a", 0, 0, 0]], "relaxed_in": "r²SCAN+rVV10", "starting_structure": "a measured one from the Crystallography Open Database"}, "values": {"formation_energy_with_its_atom_put_in_its_element_eV": 1.78, "the_same_with_no_atom_moved_eV": 2.08, "element_as": "trigonal Te (space group P3_121)", "change_of_net_moment_muB": 0.0}, "ground_state": {"method": "r²SCAN+rVV10", "program": "dft", "energy_above_hull_meV_per_atom": 0, "magnetic_order": "none"}, "notes_on_the_results": {"notes": ["Relaxing moves the nearest atoms: 3 Bi by between 0.31 Å inwards and 0.12 Å outwards. The only distance that shortens by 0.4 Å or more, to under 3.6 Å, is Bi–Bi, from 4.26 to 3.52 Å.", "The crystal's gap in r²SCAN+rVV10 is 0.60 eV, and the vacancy leaves no level deep in it, and no free electrons or holes. Its filled levels lie in the valence band or near it, so any electrons that it frees have gone there.", "A learned potential (PET-OMat) gave DFT its first guess, and found no other low minimum by pushing the atoms around this vacancy. From the undistorted crystal, DFT reached the same energy.", "The remaining notes are on the crystal's structure and ground state.", "Learned potentials relaxed some other structures of this formula and put them higher, and DFT didn't calculate them, so one may still be lower."]}, "run_times": {"this_property": ["The learned potential PET-OMat, relaxations of a supercell with a vacancy (59 atoms, 1 defect position): 42 s on 16 vCPUs (Intel Xeon).", "r²SCAN+rVV10 relaxation in a fixed cell, 3 runs (8 k-points): from 10 min (59 atoms, 5 steps) to 30 min (59 atoms, 16 steps) on 16 vCPUs, summing to 53 min.", "r²SCAN+rVV10 single point, 6 runs (59 atoms): from 2.1 min (8 k-points) to 12 min (8 k-points, spin-polarised) on 16 vCPUs, summing to 40 min.", "r²SCAN+rVV10 single point, 2 runs (5 atoms): 11 s (96 k-points) and 19 s (324 k-points) on 4 vCPUs (AMD EPYC).", "Together these used 25 vCPU-hours.", "Its runs, timed or not, include those on the perfect crystal, but not any shared ones behind its element's energy."]}}